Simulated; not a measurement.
{"formula": "Zn4Ga", "space_group": "R-3m", "property": "orbital make-up of the electronic states", "method": {"name": "r²SCAN, with Löwdin's projections of the states", "program": "our DFT code", "known_error": "In our tests on 61 crystals, our DFT code and VASP agreed within 0.05 eV on a centre and 1 point on a share nine times in ten, but another choice of orbitals often changes a share by 10 to 60% of itself, and typically moves a centre by 0.1 eV, or by 0.3 for an early metal's d and 0.7 for a metal's p."}, "notes": ["Our DFT code projects the states on free atoms' orbitals, made orthogonal by Löwdin's method, and our own script averages over energy, so counts and shares are approximate.", "A shell's centre is the mean energy of the middle 80% of its filled states, over all its element's atoms, and its marks are the means around their 10% and 90% points. Its count includes its share of the bonds, so a formally empty shell has one too.", "In our tests against measurement (in arXiv:1505.05245 and arXiv:2007.11150), r²SCAN put the d states of Zn and Cd 1.6 to 3.2 eV too high.", "Energies are from the Fermi level, and states are counted down to −17 eV. A shell may have gaps between its marks, so its centre is a mean and needn't be a level. Weight in a distant band can pull a mark far out, and the centre too.", "Densities of states are of both spins, and are converged to about 5%, except beside narrow peaks and in dips. Those at the Fermi level are averaged over about 0.1 eV, so beside a steep edge they take in its tail."], "caution": "Some of these results are doubtful; see the notes after them.", "values": {"filled_shells": {"Zn 3d": {"electrons_per_atom": 10.0, "centre_eV": -7.86, "lower_mark_eV": -8.5, "upper_mark_eV": -7.3}, "Ga 4s": {"electrons_per_atom": 1.4, "centre_eV": -6.07, "lower_mark_eV": -10.7, "upper_mark_eV": -1.4}, "Ga 4p": {"electrons_per_atom": 2.6, "centre_eV": -4.5, "lower_mark_eV": -9.4, "upper_mark_eV": -0.8}}, "states_at_the_fermi_level_per_eV_per_atom": 0.29, "mean_states_per_eV_per_atom_in_ranges_from_the_fermi_level": {"−1.5 to 0 eV": 0.28, "−0.3 to 0 eV": 0.27, "0 to 0.3 eV": 0.27, "0 to 1.5 eV": 0.27}, "shares_at_the_fermi_level_percent": {"Ga 4p": 21, "Ga 4s": 6, "Zn 3d": 3, "the rest": 70}, "states_at_the_fermi_level_per_eV_per_atom_of_its_element": {"Zn 3d": 0.009, "Ga 4s": 0.092, "Ga 4p": 0.3}}, "structure": {"cell": {"a": 2.876, "c": 31.519}, "sites": [["Zn", "6c", 0, 0, 0.1995], ["Zn", "6c", 0, 0, 0.4018], ["Ga", "3a", 0, 0, 0]], "relaxed_in": "r²SCAN", "starting_structure": "a calculated one from the Alexandria database"}, "ground_state": {"method": "r²SCAN", "program": "our DFT code", "energy_above_hull_meV_per_atom": 58, "magnetic_order": "none"}, "notes_on_the_results": {"notes": ["Within 1.5 eV of the Fermi level the density of states, per eV and atom and averaged over about 0.1 eV, is highest (0.31) at the lower end of that range. Within 1.5 eV of the Fermi level it is lowest (0.25) at +0.95 eV.", "The rest of the states lies in shells that aren't named, such as most elements' outer s, or in no orbital, as between the atoms. At the Fermi level it is so large that the named shells are a poor description. Most metals' empty p shells aren't projected on, so their neighbours' counts and shares take in part of that weight."]}, "run_times": {"this_property": ["Our DFT code, r²SCAN single point with density of states (5 atoms, 14×14×14 k-mesh, 26×26×26 k-mesh for the density of states): 18 s on 16 vCPUs (AMD EPYC)."]}}